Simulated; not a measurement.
{"formula": "TbZnSn", "space_group": "P6_3/mmc", "property": "optical response and colour of a metal", "method": {"name": "r²SCAN", "program": "our DFT code", "known_error": "In our tests on 21 metals, its reflectance near 633 nm missed the measured one by 4 percentage points in the median, but by 19 to 28 in copper, TiN and AuAl₂, and in an earlier test by 38 in VN."}, "notes": ["The spectrum is that of independent particles, without local fields or spin–orbit coupling. The free electrons' damping isn't calculated, but taken as 0.1 eV. The transitions between bands are smeared by 0.1 eV, and their lifetimes, which would smooth peaks and dips, are left out.", "A reflectance is a flat surface's at normal incidence, and the colour is that of its mirror reflection in daylight. They and ε are means over polarisations. The film is free-standing and has that mean ε, and the sunlight is AM1.5G. The sphere is far smaller than the wavelength, and a value for a range is a mean over photon energy.", "The 4f electrons of Tb are held in the core, so every transition from or to them is missing.", "The lowest plasmon is taken as the first energy at which ε₁ rises through zero with an ε₂ under 2, or under 5 if that zero is sharp. The strongest peak of energy loss can lie far higher. Over 8 eV ε₁ often grazes zero, so the plasmon can be many eV wide, and another zero could have counted. Its energy hasn't been tested against measurement.", "The remaining notes are on the crystal's structure and ground state.", "Tb is calculated as trivalent, with its 4f electrons held in the core, so their moment and levels are left out. Its PAW file is pslibrary's, regenerated with an added f projector that was set by agreement with VASP.", "The ground state's values with spin–orbit coupling are our DFT code's without it, plus the changes that VASP finds in r²SCAN, since our DFT code can't add it with our PAW files that hold 4f electrons in the core."], "values": {"unscreened_plasma_energy_of_free_electrons_eV": 2.32, "least_unscreened_plasma_energy_over_polarisations_eV": 1.66, "polarisation_of_plasmon_and_onset": "across c", "lowest_plasmon_eV": 13.78, "interband_onset_eV": null, "reflectance_percent": {"450 nm": 51, "550 nm": 51, "633 nm": 57, "650 nm": 57}, "permittivity_at_633_nm": {"ε1": 4.0, "ε2": 28}, "interband_ε2": {"0.5 eV": 3.4, "0.75 eV": 10, "1 eV": 20, "1.25 eV": 24, "1.5 eV": 26, "2 eV": 27, "3 eV": 16, "5 eV": 8.5}, "colour_CIELAB": {"L*": 78, "a*": 4, "b*": 1, "C*": 4}, "sunlight_absorbed_by_an_opaque_piece_percent": 48, "daylight_through_a_10_nm_film_percent": 21, "width_of_hyperbolic_range_eV": 0.04, "absorption_of_a_small_sphere_in_water_um2_per_um3": {"400 to 700 nm": 12, "700 to 1350 nm": 2.9}, "mean_interband_ε2_from_800_to_2500_nm": 18}, "structure": {"cell": {"a": 4.46, "c": 16.099}, "sites": [["Tb", "2a", 0, 0, 0], ["Tb", "2b", 0, 0, 0.25], ["Zn", "4f", "1/3", "2/3", 0.161], ["Sn", "4f", "1/3", "2/3", 0.6146]], "relaxed_in": "r²SCAN", "starting_structure": "a calculated one from the Materials Project"}, "ground_state": {"method": "r²SCAN", "program": "our DFT code", "energy_above_hull_meV_per_atom": 0, "magnetic_order_without_4f_moments": "none"}, "notes_on_the_results": {"notes": ["The free electrons' plasma energy is 2.32 eV (2.6 across c and 1.7 along c). The plasmon is given for light polarised across c, where the crystal conducts best. That polarisation's ε₁ first rises through zero at 0.47 eV, but with an ε₂ of 9.0 that is too damped to count as a plasmon. The lowest zero that is sharp, or has little loss, is the plasmon at 13.78 eV.", "Up to 8 eV, the mean ε₂ of the transitions between bands has a local peak of 31 at 1.8 eV. For light polarised across c, the ε₂ of the transitions between bands is already over 1 at 0.3 eV, the lowest energy that is looked at, so no onset is given. A clear window, in which it stays under 1 just above the plasmon, is looked for only where the plasmon lies under 5 eV.", "At 633 nm, by axis, ε is 6.6 + 26i across c and −1.1 + 33i along c. Depending on the polarisation, it reflects 54% across c and 62% along c, a contrast of 8 points.", "The absorption of a small sphere of it in water has no strong, clear peak between 0.5 and 5 eV, but rises to 60 μm² per μm³ by 5 eV. The sphere's plasmon needs ε₁ near −3.5 and a small ε₂.", "From 2.54 eV to 3.76 eV, ε₁ is negative for one polarisation and positive for another, and that is the widest of several such stretches. But to count as hyperbolic it has to be larger in size than ε₂ in both, and no such range is 0.05 eV wide. Within that stretch it comes nearest at 3.13 eV, where ε is 2.9 + 16i across c and −2.4 + 13i along c."]}, "run_times": {"this_property": ["Our DFT code, r²SCAN single point with independent-particle optics (12 atoms, 300 k-points, 98 empty bands): 43 min on 4 vCPUs (AMD EPYC)."]}}